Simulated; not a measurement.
{"formula": "Ti4Mo2Al3", "space_group": "C2/m", "property": "optical response and colour of a metal", "method": {"name": "r²SCAN", "program": "dft", "known_error": "In our tests on 21 metals, its reflectance near 633 nm missed the measured one by 4 percentage points in the median, but by 19 to 28 in copper, TiN and AuAl₂, and in an earlier test by 38 in VN."}, "notes": ["The spectrum is that of independent particles, without local fields or spin–orbit coupling. The free electrons' damping isn't calculated, but taken as 0.1 eV. The transitions between bands are smeared by 0.1 eV, and their lifetimes, which would smooth peaks and dips, are left out.", "A reflectance is a flat surface's at normal incidence, and the colour is that of its mirror reflection in daylight. They and ε are means over polarisations. The film is free-standing and has that mean ε, and the sunlight is AM1.5G. The sphere is far smaller than the wavelength, and a value for a range is a mean over photon energy.", "The lowest plasmon is taken as the first energy at which ε₁ rises through zero with an ε₂ under 2, or under 5 if that zero is sharp. The strongest peak of energy loss can lie far higher. Over 8 eV ε₁ often grazes zero, so the plasmon can be many eV wide, and another zero could have counted. Its energy hasn't been tested against measurement."], "structure": {"cell": {"a": 9.738, "b": 3.35, "c": 9.139, "beta": 105.4}, "sites": [["Ti", "4i", 0.018, 0, 0.3274], ["Ti", "4i", 0.321, 0, 0.1224], ["Mo", "4i", 0.3292, 0, 0.7716], ["Al", "2a", 0, 0, 0], ["Al", "4i", 0.3337, 0, 0.4404]], "relaxed_in": "r²SCAN", "starting_structure": "a calculated one from the Alexandria database"}, "values": {"unscreened_plasma_energy_of_free_electrons_eV": 3.08, "least_unscreened_plasma_energy_over_polarisations_eV": 2.48, "polarisation_of_plasmon_and_onset": "in the direction in which the crystal conducts best", "lowest_plasmon_eV": 18.09, "interband_onset_eV": null, "reflectance_percent": {"450 nm": 51, "550 nm": 54, "633 nm": 57, "650 nm": 58}, "permittivity_at_633_nm": {"ε1": 0.17, "ε2": 27}, "interband_ε2": {"0.5 eV": 60, "0.75 eV": 49, "1 eV": 39, "1.25 eV": 34, "1.5 eV": 30, "2 eV": 26, "3 eV": 19, "5 eV": 10}, "colour_CIELAB": {"L*": 79, "a*": 2, "b*": 3, "C*": 4}, "sunlight_absorbed_by_an_opaque_piece_percent": 42, "daylight_through_a_10_nm_film_percent": 20, "width_of_hyperbolic_range_eV": 0.0, "absorption_of_a_small_sphere_in_water_um2_per_um3": {"400 to 700 nm": 12, "700 to 1350 nm": 4.2}, "mean_interband_ε2_from_800_to_2500_nm": 41}, "ground_state": {"method": "r²SCAN", "program": "dft", "energy_above_hull_meV_per_atom": 117, "magnetic_order": "none"}, "notes_on_the_results": {"notes": ["The free electrons' plasma energy is 3.08 eV (3.5 along b, 3.2 at 14° from a and 2.5 at 29° from c). The plasmon is given for light polarised in the direction in which the crystal conducts best. That polarisation's ε₁ first rises through zero at 0.90 eV, but with an ε₂ of 44 that is too damped to count as a plasmon. The lowest zero that is sharp, or has little loss, is the plasmon at 18.09 eV.", "For light polarised in the direction in which the crystal conducts best, the ε₂ of the transitions between bands is already over 1 at 0.3 eV, the lowest energy that is looked at, so no onset is given. A clear window, in which it stays under 1 just above the plasmon, is looked for only where the plasmon lies under 5 eV.", "At 633 nm, by axis, ε is −2.9 + 35i at 7° from a, 0.59 + 21i along b and 2.8 + 24i nearly perpendicular to the ab plane. Depending on the polarisation, the reflectance runs from 54 to 64%, a contrast of 10 points.", "The absorption of a small sphere of it in water has no strong, clear peak between 0.5 and 5 eV, but rises to 52 μm² per μm³ by 5 eV. The sphere's plasmon needs ε₁ near −3.5 and a small ε₂.", "From 1.12 eV to 3.35 eV, ε₁ is negative for one polarisation and positive for another, and that is the widest of several such stretches. But to count as hyperbolic it has to be larger in size than ε₂ in both, and no such range is 0.05 eV wide. Within that stretch it comes nearest at 2.36 eV, where ε is −3.6 + 21i nearly perpendicular to the bc plane and 3.2 + 18i at 7° from c."]}, "run_times": {"this_property": ["r²SCAN single point with independent-particle optics (9 atoms, 480 k-points, 240-point k-mesh for the optics, 118 bands, k·p interpolation between the k-points): 23 s on 16 vCPUs (AMD EPYC)."]}}